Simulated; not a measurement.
{"material": "amorphous As₃₉Ge₈Te₅₃", "nominal_atomic_percent": {"As": 39.0, "Ge": 8.0, "Te": 53.0}, "how_its_cells_were_made": "A learned potential (a NEP) cooled 6 melts of about 100 atoms (starting temperature 1200 K) at 0.7 K/ps, under 0.3 GPa, and another, PET-MAD, annealed them. VASP, in r²SCAN+rVV10 without spin, then relaxed each glass's atoms and volume at 0 K. The melts were cooled under a load, which was chosen to bring six trial glasses near their measured densities. So fast a quench leaves more disorder than a real glass has, and the composition may really crystallise or unmix.", "cell": "Number 3 of 6. One cell's values scatter about the glass's.", "atoms_in_the_cell": {"As": 38, "Ge": 8, "Te": 52}, "structure": {"method": "A learned potential's quench, last relaxed in r²SCAN+rVV10 by our DFT code.", "cubic_cell_side_angstrom": 14.63, "positions_angstrom": {"As": [[4.34, 7.14, 3.89], [0.26, 10.37, 4.35], [7.82, 8.89, 6.49], [14.57, 1.39, 2.42], [6.56, 3.22, 5.3], [14.05, 9.58, 7.53], [9.05, 2.89, 8.7], [11.2, 2.66, 9.96], [2.46, 2.77, 13.65], [7.11, 13.0, 12.87], [1.04, 9.07, 10.8], [13.28, 9.72, 10.64], [1.3, 9.44, 13.22], [1.86, 10.06, 7.59], [14.2, 7.79, 13.87], [7.39, 9.81, 8.86], [10.26, 10.6, 0.69], [11.34, 6.88, 12.09], [2.77, 2.27, 7.63], [8.08, 8.29, 0.67], [0.96, 3.66, 2.21], [1.5, 0.5, 13.97], [12.29, 9.04, 12.84], [6.99, 4.75, 11.02], [7.38, 5.44, 4.59], [10.1, 10.4, 3.18], [13.88, 1.44, 14.63], [3.24, 7.89, 13.71], [2.14, 0.43, 1.76], [7.98, 0.2, 14.29], [4.12, 11.55, 0.72], [1.87, 2.98, 11.27], [11.22, 3.03, 5.24], [6.81, 6.82, 12.4], [1.78, 11.73, 5.76], [2.66, 8.54, 2.73], [0.29, 3.76, 14.46], [4.34, 9.08, 0.98]], "Ge": [[9.72, 4.98, 5.32], [6.84, 2.48, 2.91], [4.26, 3.56, 4.41], [8.29, 1.57, 12.29], [11.0, 0.2, 10.48], [11.2, 13.27, 12.45], [14.4, 0.65, 8.96], [12.66, 11.21, 0.73]], "Te": [[10.46, 8.82, 6.72], [9.02, 3.5, 1.73], [2.69, 5.53, 5.13], [4.71, 8.14, 9.79], [6.31, 14.54, 2.9], [1.51, 5.81, 8.63], [10.75, 1.72, 3.0], [0.09, 8.01, 5.53], [1.27, 12.62, 2.16], [4.72, 5.04, 9.71], [13.11, 12.94, 2.67], [4.79, 8.85, 5.86], [4.79, 14.3, 12.61], [10.05, 5.23, 7.92], [3.46, 11.84, 12.76], [5.84, 14.31, 5.55], [2.27, 14.56, 8.72], [6.73, 11.51, 0.42], [2.13, 6.43, 1.02], [9.83, 11.05, 11.76], [3.0, 1.38, 5.13], [9.71, 11.27, 8.89], [10.9, 7.15, 4.47], [7.12, 5.87, 0.24], [13.04, 11.4, 5.86], [10.69, 7.91, 0.74], [10.42, 14.1, 0.17], [1.14, 5.5, 11.38], [12.51, 13.44, 8.85], [12.06, 4.91, 0.72], [3.91, 11.01, 4.32], [5.34, 9.71, 11.99], [5.71, 11.65, 8.19], [9.0, 7.75, 11.16], [12.35, 7.45, 9.7], [8.37, 14.62, 10.15], [4.69, 3.56, 1.85], [1.73, 11.44, 9.84], [7.73, 9.04, 3.17], [13.6, 12.32, 13.12], [14.13, 2.25, 6.87], [9.58, 12.87, 3.75], [13.65, 4.76, 7.91], [14.0, 9.09, 1.51], [6.06, 2.87, 12.6], [5.25, 2.44, 8.48], [13.54, 5.21, 2.97], [10.22, 3.33, 12.28], [14.15, 1.77, 11.32], [7.79, 12.25, 6.04], [9.63, 1.42, 6.6], [6.71, 6.46, 6.95]]}}, "density": {"method": "The volume that VASP's r²SCAN+rVV10 gave after the learned potential's quench.", "known_error": "It was about 4% under the measured density in 32 chalcogenide glasses and films.", "g_per_cm3": 5.34}, "thermal_conductivity": {"method": "Calculated by the harmonic theory of Allen and Feldman, in r²SCAN+rVV10 without spin, by our plane-wave PAW DFT code. That relaxed the cell's atoms again at its volume, to 0.003 eV/Å, and found its force constants by perturbation theory, at 300 eV and Γ. They were interpolated to 4×4×4 wavevectors. The long-ranged forces of the Born charges are left out in this cell, where the filled and empty levels at that k-point, which may be a defect's, lie within 0.5 eV, and the levels there are smeared by 0.05 eV. A mode's diffusivity sums its couplings to the others by the heat flux, and we gave that sum's delta function a Gaussian's standard deviation of 0.31 meV, which is four spacings of the lower half of the modes. The modes have Bose–Einstein statistics, and the structure is frozen at every temperature. Anharmonicity, the long free paths of sound waves, any electrons' heat and a film's interfaces are left out.", "known_error": "It usually reads low, and it failed its check on changes. For about 35 chalcogenide glasses and films at room temperature, it gave a median of about 0.75 of the measured value, and 0.6 to 1.15 for eight in ten. Most bulk selenides read about 0.7, as did Ge₂Sb₂Te₅, the best-measured film, while one laboratory's films and two Te-rich glasses mostly read high. It followed the changes among bulk Ge–Ga–Se glasses, but among like tellurides it did worse than assuming none. Other temperatures are unchecked, and many such glasses soften or crystallise below 600 K.", "at_300_k_w_per_m_k": 0.136, "along_x_y_and_z_at_300_k_w_per_m_k": [0.128, 0.147, 0.133], "by_temperature_w_per_m_k": {"100 K": 0.127, "150 K": 0.132, "200 K": 0.134, "250 K": 0.135, "300 K": 0.136, "400 K": 0.136, "500 K": 0.137, "600 K": 0.137}}, "run_times": ["r²SCAN+rVV10 relaxation, perturbation theory and Allen–Feldman sums in our DFT code (98 atoms): 1,082 s on 16 vCPUs (AMD EPYC)."]}